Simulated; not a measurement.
{"formula": "C20H24CdCl2N8", "space_group": "P-1", "property": "refractive index and optical absorption", "method": {"name": "r²SCAN+rVV10 by independent particles, moved to HSE06's gap, without excitons, local fields, phonons or spin–orbit coupling", "program": "dft", "known_error": "In our tests on three crystals of molecules or rare-gas atoms the refractive index was 6 to 9% too high, partly because their relaxed cells are denser than the measured ones."}, "notes": ["Local fields, which are strong in a molecule or a molecular ion, would lower the index most along its bonds, and can halve the birefringence.", "The onsets rest on HSE06's gap, which is too narrow in such crystals, and leave out excitons, which lower a real edge and so take back much of that error, or reverse it. In our two tests, that gap lay 0.3 and 0.4 eV above the measured edge of absorption.", "Coordinates of k are in the reciprocal axes of the conventional cell.", "The remaining notes are on the crystal's structure and ground state.", "In a crystal of molecules, the gap in r²SCAN+rVV10 was typically 35 to 45% narrower than by G₀W₀ in our tests."], "structure": {"cell": {"a": 7.77, "b": 8.561, "c": 10.309, "alpha": 68.16, "beta": 68.64, "gamma": 63.93}, "sites": [["Cd", "1a", 0, 0, 0], ["C", "2i", 0.0563, 0.5325, 0.7725], ["C", "2i", 0.1374, 0.1226, 0.6559], ["C", "2i", 0.1309, 0.3662, 0.1592], ["C", "2i", 0.1392, 0.2413, 0.0973], ["C", "2i", 0.1991, 0.6796, 0.84], ["C", "2i", 0.2216, 0.5552, 0.7736], ["C", "2i", 0.2308, 0.1936, 0.5175], ["C", "2i", 0.3758, 0.1057, 0.7488], ["C", "2i", 0.402, 0.223, 0.4951], ["C", "2i", 0.4807, 0.1767, 0.6123], ["N", "2i", 0.0205, 0.78, 0.9025], ["N", "2i", 0.2086, 0.0817, 0.7694], ["N", "2i", 0.3006, 0.382, 0.1558], ["N", "2i", 0.3446, 0.8073, 0.4034], ["H", "2i", 0.0038, 0.0965, 0.6782], ["H", "2i", 0.0698, 0.4354, 0.7221], ["H", "2i", 0.1719, 0.2235, 0.4272], ["H", "2i", 0.2811, 0.1571, 0.0458], ["H", "2i", 0.324, 0.701, 0.8444], ["H", "2i", 0.2884, 0.7344, 0.4987], ["H", "2i", 0.2869, 0.5042, 0.1593], ["H", "2i", 0.3686, 0.4741, 0.7258], ["H", "2i", 0.3199, 0.8022, 0.315], ["H", "2i", 0.4308, 0.0669, 0.8432], ["H", "2i", 0.4203, 0.3319, 0.0795], ["H", "2i", 0.4771, 0.2768, 0.3871], ["Cl", "2i", 0.3213, 0.7861, 0.0971]], "relaxed_in": "r²SCAN+rVV10", "starting_structure": "a measured one from the Crystallography Open Database"}, "values": {"refractive_index_at_long_wavelengths": 1.78, "electronic_permittivity": 3.17, "refractive_index_at_589_nm": 1.83, "refractive_index_at_589_nm_by_polarisation": {"at 39° from b": 1.65, "at 25° from c": 1.8, "along a": 2.03}, "birefringence_at_long_wavelengths": 0.33, "birefringence_at_589_nm": 0.378, "abbe_number": 19, "onset_of_direct_absorption_at_1_per_μm_eV": 3.78, "onset_above_band_gap_eV": 0.01, "onset_of_direct_absorption_at_10_per_μm_eV": 3.95, "direct_absorption_at_589_nm_per_μm": 0, "efficiency_of_an_ideal_solar_cell_0.5_μm_thick_by_direct_absorption_percent": 0.3}, "ground_state": {"method": "r²SCAN+rVV10", "program": "dft", "energy_above_hull_meV_per_atom": 166, "magnetic_order": "none"}, "notes_on_the_results": {"notes": ["Every transition is moved up by 0.83 eV, which makes the least direct gap 3.78 eV, as in HSE06. That is also its band gap, to within 0.02 eV.", "The transition across r²SCAN+rVV10's least direct gap, at the zone-boundary point k = (0.5, 0.5, 0), is weak: its Kane energy 2|p|²/m is 0.26 eV, as a mean over polarisations. The first transition at that point whose mean Kane energy is 1 eV or more lies 1.00 eV higher.", "Some polarisation reaches 1 per μm at 3.78 eV, and at 4.00 eV all of them do, a spread of 0.22 eV. The first polarisation lies at 50° from c and the last at 32° from b, 85° apart.", "Up to 11 eV, the mean ε₂, smoothed by 0.1 eV, has peaks of 1.9 at 4.4 eV, 4.0 at 5.4 eV, 2.7 at 6.3 eV and 2.6 at 7.5 eV.", "The remaining notes are on the crystal's structure and ground state.", "Its volume ends 6% smaller than in the measured structure from which it began. The calculation leaves out thermal and zero-point expansion."]}, "run_times": {"this_property": ["HSE06 single point with band energies (55 atoms, 3×3×3 k-mesh, bands at 8 k-points): 41 s on 32 vCPUs (Intel Xeon).", "r²SCAN+rVV10 single point with independent-particle optics (55 atoms, 48 k-points, 223 bands, k·p interpolation between the k-points): 95 s on 16 vCPUs (Intel Xeon).", "r²SCAN+rVV10 single point with independent-particle optics (55 atoms, 48 k-points, 1 k-point for the optics, 78 empty bands): 33 s on 16 vCPUs (AMD EPYC).", "Together these used 56 vCPU-minutes."]}}